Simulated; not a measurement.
{"formula": "Na2MgCuH5", "space_group": "Cmc2_1", "property": "refractive index and optical absorption", "method": {"name": "r²SCAN by independent particles, moved to HSE06's gap, without excitons, local fields, phonons or spin–orbit coupling", "program": "dft", "known_error": "In our tests on 54 crystals with direct gaps over 1.2 eV, it missed the refractive index measured below the gap by 3% on average, while Abbe numbers were about a quarter too high, and absorption near the edge was often only half the measured."}, "notes": ["The onsets share the error of HSE06's gap. In our tests on 80 compounds of Cu or Ag, HSE06 missed the measured gap by 0.35 eV on average, and was usually too narrow.", "Coordinates of k are in the reciprocal axes of the conventional cell.", "The remaining notes are on the crystal's structure and ground state.", "The gap in r²SCAN is typically 20 to 30% too narrow, by our tests."], "values": {"refractive_index_at_long_wavelengths": 1.91, "electronic_permittivity": 3.64, "refractive_index_at_589_nm": 1.99, "refractive_index_at_589_nm_by_polarisation": {"along a": 2.1, "along b": 1.94, "along c": 1.91}, "birefringence_at_long_wavelengths": 0.152, "birefringence_at_589_nm": 0.196, "abbe_number": 16, "onset_of_direct_absorption_at_1_per_μm_eV": 4.12, "onset_above_band_gap_eV": 0.37, "onset_of_direct_absorption_at_10_per_μm_eV": 4.19, "direct_absorption_at_589_nm_per_μm": 0, "efficiency_of_an_ideal_solar_cell_0.5_μm_thick_by_direct_absorption_percent": 0.0}, "structure": {"cell": {"a": 3.021, "b": 13.45, "c": 10.112}, "sites": [["Na", "4a", 0, 0.0957, 0], ["Na", "4a", 0, 0.1274, 0.3204], ["Mg", "4a", 0, 0.1956, 0.6239], ["Cu", "4a", 0, 0.4387, 0.2502], ["H", "4a", 0, 0.0413, 0.664], ["H", "4a", 0, 0.2999, 0.9939], ["H", "4a", 0, 0.3176, 0.2615], ["H", "4a", 0, 0.3339, 0.649], ["H", "4a", 0, 0.4984, 0.8832]], "relaxed_in": "r²SCAN", "starting_structure": "a calculated one from the Alexandria database"}, "ground_state": {"method": "r²SCAN", "program": "dft", "energy_above_hull_meV_per_atom": 34, "magnetic_order": "none"}, "notes_on_the_results": {"notes": ["Every transition is moved up by 1.05 eV, which makes the least direct gap 4.12 eV, as in HSE06. The band gap in HSE06 is 3.75 eV, and without phonons nothing is absorbed between the two.", "The transition across r²SCAN's least direct gap, at a point near k = (0.38, 0.08, 0.06), is weak: its Kane energy 2|p|²/m is 0.20 eV, as a mean over polarisations (0.55 along a, 0.04 along b and 0.01 along c). The first transition at that point whose mean Kane energy is 1 eV or more lies 0.13 eV higher. But absorption is strong just above that gap, so the transition across the least direct gap doesn't describe the edge.", "Some polarisation reaches 1 per μm at 4.12 eV, and at 4.26 eV all of them do, a spread of 0.15 eV. By axis, it is first reached at 4.12 eV along a, 4.26 eV along b and 4.20 eV along c.", "Up to 11 eV, the mean ε₂, smoothed by 0.1 eV, has 5 peaks, of which the lowest in energy and the most prominent are 3.6 at 4.5 eV, 4.4 at 5.3 eV, 5.2 at 5.8 eV and 5.0 at 8.4 eV."]}, "run_times": {"this_property": ["HSE06 single point with band energies (18 atoms, 81 k-points, bands at 7 k-points): 17 s on 16 vCPUs (AMD EPYC).", "r²SCAN single point with independent-particle optics (18 atoms, 96 k-points, 100 bands, k·p interpolation between the k-points): 63 s on 4 vCPUs (Intel Xeon).", "r²SCAN single point with independent-particle optics (18 atoms, 96 k-points, 1 k-point for the optics, 27 empty bands): 28 s on 4 vCPUs (Intel Xeon).", "Together these used 11 vCPU-minutes."]}}